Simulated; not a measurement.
{"series": "Rh adatoms on metals' close-packed faces", "what_changes": "the substrate's metal", "about": "These values are gathered from the members' own records, and the series may have further members that aren't given here. A pair of members is compared in the methods that have both. The methods disagree on it if two put it in opposite orders, each by more than any stated margin, and it's otherwise too close to tell if one is within that margin. Signs are counted likewise. A percentage is null where the mean size is within the margin. Agreement between methods doesn't show that they're right.", "quantities": [{"quantity": "barrier for hopping, in the easiest direction, in eV", "methods_and_checks": ["Plane-wave PAW in the DFT code. Sites and paths were searched on a learned potential that was corrected to each member's first method, and were converged in every semilocal one, while any hybrid's values are single points. A barrier for hopping is the highest saddle on the lowest route that was found from the adatom's lowest site to a copy of it, less that site's energy. On flat faces, mostly of metals, r²SCAN+rVV10's barriers have a median error of 26% against 87 measurements, which misses our mark of 20%."], "members": [{"member": "Mg(0001)", "r²SCAN+rVV10": 0.198, "PBEsol": 0.189, "RPBE": 0.199}, {"member": "Al(111)", "r²SCAN+rVV10": 0.127, "PBEsol": 0.178, "RPBE": 0.125}, {"member": "Ti(0001)", "note": "Its own record lists a doubt.", "PBEsol": 0.313, "r²SCAN+rVV10": 0.217, "RPBE": 0.264}, {"member": "Ni(111)", "RPBE": 0.046, "r²SCAN+rVV10": 0.055}, {"member": "Cu(111)", "note": "Its own record lists a doubt.", "r²SCAN+rVV10": 0.033, "PBEsol": 0.045, "RPBE": 0.032}, {"member": "Zn(0001)", "note": "Its own record lists a doubt.", "r²SCAN+rVV10": 0.399, "PBEsol": 0.377, "RPBE": 0.476}, {"member": "Zr(0001)", "note": "Its own record lists a doubt, and the adatom is only metastable on the surface. A rearranged structure has an adsorption energy of -7.76 eV in PBEsol.", "PBEsol": 0.423, "r²SCAN+rVV10": 0.396, "RPBE": 0.351}, {"member": "Ru(0001)", "r²SCAN+rVV10": 0.399, "PBEsol": 0.411, "RPBE": 0.367}, {"member": "Rh(111)", "note": "Its own record lists a doubt.", "PBEsol": 0.144, "r²SCAN+rVV10": 0.134, "RPBE": 0.126}, {"member": "Pd(111)", "note": "Its own record lists a doubt.", "PBEsol": 0.1, "r²SCAN+rVV10": 0.071, "RPBE": 0.094}, {"member": "Ag(111)", "r²SCAN+rVV10": 0.042, "PBEsol": 0.05, "RPBE": 0.032}, {"member": "Hf(0001)", "note": "Its own record lists a doubt.", "PBEsol": 0.37, "r²SCAN+rVV10": 0.304, "RPBE": 0.328}, {"member": "Re(0001)", "r²SCAN+rVV10": 0.564, "PBEsol": 0.59, "RPBE": 0.529}, {"member": "Os(0001)", "r²SCAN+rVV10": 0.519, "PBEsol": 0.496, "RPBE": 0.448}, {"member": "Ir(111)", "r²SCAN+rVV10": 0.222, "PBEsol": 0.243, "RPBE": 0.22}, {"member": "Pt(111)", "note": "Its own record lists a doubt.", "r²SCAN+rVV10": 0.165, "PBEsol": 0.247, "RPBE": 0.227}, {"member": "Au(111)", "note": "Its own record lists a doubt.", "r²SCAN+rVV10": 0.106, "PBEsol": 0.144, "RPBE": 0.118}], "agreement": {"margin": 0.02, "RPBE against r²SCAN+rVV10": {"on_each_member's_sign": {"agree": 17, "disagree": 0}, "on_each_pair's_order": {"agree": 121, "disagree": 2, "too_close_to_tell": 13}, "mean_difference": 0.00182, "mean_absolute_difference_as_percent_of_the_mean_size": 11.7, "mean_absolute_difference_in_changes_between_members_as_percent_of_their_mean_size": 22.1}, "PBEsol against r²SCAN+rVV10": {"on_each_member's_sign": {"agree": 16, "disagree": 0}, "on_each_pair's_order": {"agree": 108, "disagree": 1, "too_close_to_tell": 11}, "mean_difference": 0.0265, "mean_absolute_difference_as_percent_of_the_mean_size": 13.7, "mean_absolute_difference_in_changes_between_members_as_percent_of_their_mean_size": 20.1}}}, {"quantity": "adsorption energy, in eV", "methods_and_checks": ["Plane-wave PAW in the DFT code. Sites and paths were searched on a learned potential that was corrected to each member's first method, and were converged in every semilocal one, while any hybrid's values are single points. An adsorption energy is from the clean slab and the free atom, and is negative where the atom binds. Against 26 measured adsorption energies of metal atoms, nearly all on metals, r²SCAN+rVV10's median error is 26% (0.53 eV; always guessing the measured median gives 15%), and it binds too strongly in 21. That misses our mark of 10%."], "members": [{"member": "Mg(0001)", "r²SCAN+rVV10": -4.187, "PBEsol": -5.109, "RPBE": -4.023}, {"member": "Al(111)", "r²SCAN+rVV10": -5.529, "PBEsol": -6.436, "RPBE": -5.196}, {"member": "Ti(0001)", "note": "Its own record lists a doubt.", "PBEsol": -7.659, "r²SCAN+rVV10": -6.31, "RPBE": -6.163}, {"member": "Ni(111)", "RPBE": -3.64, "r²SCAN+rVV10": -4.168}, {"member": "Cu(111)", "note": "Its own record lists a doubt.", "r²SCAN+rVV10": -3.467, "PBEsol": -4.182, "RPBE": -2.979}, {"member": "Zn(0001)", "note": "Its own record lists a doubt.", "r²SCAN+rVV10": -4.167, "PBEsol": -5.025, "RPBE": -3.951}, {"member": "Zr(0001)", "note": "Its own record lists a doubt, and the adatom is only metastable on the surface. A rearranged structure has an adsorption energy of -7.76 eV in PBEsol.", "PBEsol": -7.492, "r²SCAN+rVV10": -6.53, "RPBE": -6.152}, {"member": "Ru(0001)", "r²SCAN+rVV10": -4.908, "PBEsol": -5.714, "RPBE": -4.373}, {"member": "Rh(111)", "note": "Its own record lists a doubt.", "PBEsol": -4.954, "r²SCAN+rVV10": -4.167, "RPBE": -3.642}, {"member": "Pd(111)", "note": "Its own record lists a doubt.", "PBEsol": -4.362, "r²SCAN+rVV10": -3.737, "RPBE": -3.132}, {"member": "Ag(111)", "r²SCAN+rVV10": -2.78, "PBEsol": -3.402, "RPBE": -2.252}, {"member": "Hf(0001)", "note": "Its own record lists a doubt.", "PBEsol": -7.661, "r²SCAN+rVV10": -6.766, "RPBE": -6.306}, {"member": "Re(0001)", "r²SCAN+rVV10": -5.378, "PBEsol": -6.173, "RPBE": -4.842}, {"member": "Os(0001)", "r²SCAN+rVV10": -5.349, "PBEsol": -6.136, "RPBE": -4.806}, {"member": "Ir(111)", "r²SCAN+rVV10": -4.492, "PBEsol": -5.274, "RPBE": -3.975}, {"member": "Pt(111)", "note": "Its own record lists a doubt.", "r²SCAN+rVV10": -4.167, "PBEsol": -4.803, "RPBE": -3.6}, {"member": "Au(111)", "note": "Its own record lists a doubt.", "r²SCAN+rVV10": -3.207, "PBEsol": -3.941, "RPBE": -2.741}], "agreement": {"margin": 0.02, "all methods": {"on_each_member's_sign": {"agree": 17, "disagree": 0}, "on_each_pair's_order": {"agree": 123, "disagree": 2, "too_close_to_tell": 11}}, "RPBE against r²SCAN+rVV10": {"on_each_member's_sign": {"agree": 17, "disagree": 0}, "on_each_pair's_order": {"agree": 124, "disagree": 1, "too_close_to_tell": 11}, "mean_difference": 0.443, "mean_absolute_difference_as_percent_of_the_mean_size": 9.5, "mean_absolute_difference_in_changes_between_members_as_percent_of_their_mean_size": 11.4}, "PBEsol against r²SCAN+rVV10": {"on_each_member's_sign": {"agree": 16, "disagree": 0}, "on_each_pair's_order": {"agree": 112, "disagree": 1, "too_close_to_tell": 7}, "mean_difference": -0.824, "mean_absolute_difference_as_percent_of_the_mean_size": 17.5, "mean_absolute_difference_in_changes_between_members_as_percent_of_their_mean_size": 13.0}}}]}